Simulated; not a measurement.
{"formula": "Ba2YCu2F11", "space_group": "P3_2", "property": "refractive index and optical absorption", "method": {"name": "r²SCAN by independent particles, moved to HSE06's gap, without excitons, local fields, phonons or spin–orbit coupling", "program": "dft", "known_error": "We have no test on magnets, and in our tests on 54 other crystals with direct gaps over 1.2 eV, it missed the refractive index measured below the gap by 3% on average."}, "notes": ["The onsets share the error of HSE06's gap. In our tests on 44 magnetic insulators of 3d metals, HSE06 missed the measured gap, mostly an edge of absorption, by 0.7 eV on average, and was usually too wide.", "The remaining notes are on the crystal's structure and ground state.", "r²SCAN can choose the wrong magnetic order, or give one to a crystal that really has none."], "caution": "Some of these results are doubtful; see the notes after them.", "structure": {"cell": {"a": 7.73, "c": 13.413}, "sites": [["Ba", "3a", -0.0163, 0.127, 0], ["Ba", "3a", 0.516, 0.2141, 0.8009], ["Y", "3a", 0.2106, 0.5606, 0.2418], ["Cu", "3a", 0.0655, 0.4121, 0.7456], ["Cu", "3a", 0.3391, 0.2885, 0.5725], ["F", "3a", 0.0275, 0.2805, 0.3219], ["F", "3a", -0.0079, 0.3743, 0.1336], ["F", "3a", 0.058, 0.5287, 0.594], ["F", "3a", 0.0806, 0.1567, 0.521], ["F", "3a", 0.0716, 0.7794, 0.0414], ["F", "3a", 0.1206, 0.486, 0.9121], ["F", "3a", 0.3149, 0.6378, 0.4145], ["F", "3a", 0.2971, 0.1407, 0.1268], ["F", "3a", 0.3672, 0.3452, 0.945], ["F", "3a", 0.4603, 0.3726, 0.4382], ["F", "3a", 0.5924, 0.3568, 0.6206]], "relaxed_in": "r²SCAN", "starting_structure": "a calculated one from the Materials Project"}, "values": {"refractive_index_at_long_wavelengths": 1.51, "electronic_permittivity": 2.28, "refractive_index_at_589_nm": 1.52, "refractive_index_at_589_nm_by_polarisation": {"across c": 1.52, "along c": 1.51}, "birefringence_at_long_wavelengths": 0.015, "birefringence_at_589_nm": 0.015, "abbe_number": 82, "onset_of_direct_absorption_at_1_per_μm_eV": 4.92, "onset_above_band_gap_eV": 0.0, "onset_of_direct_absorption_at_10_per_μm_eV": 6.12, "direct_absorption_at_589_nm_per_μm": 0, "efficiency_of_an_ideal_solar_cell_0.5_μm_thick_by_direct_absorption_percent": 0.0}, "ground_state": {"method": "r²SCAN", "program": "dft", "energy_above_hull_meV_per_atom": 56, "magnetic_order": "ferrimagnetic"}, "notes_on_the_results": {"notes": ["Every transition is moved up by 3.32 eV, which makes the least direct gap 4.91 eV, as in HSE06. That is also its band gap.", "The transition across r²SCAN's least direct gap, at Γ, is forbidden or nearly so: its Kane energy 2|p|²/m is under 0.01 eV. No transition at that point up to 3.0 eV higher has a mean Kane energy of 1 eV.", "The polarisations' onsets lie close together: their spread, from where one reaches 1 per μm to where all do, is 0.03 eV.", "Up to 12 eV, the mean ε₂, smoothed by 0.1 eV, has peaks of 0.32 at 5.8 eV, 0.33 at 6.2 eV, 0.67 at 8.6 eV and 0.35 at 9.9 eV.", "The shift exceeds the gap that it corrects, so the strength of the absorption near the edge is uncertain. Where that absorption is strong, the index is uncertain too, even at long wavelengths. In a magnet one shift for all transitions is crude, and those within an ion's own shell, which colour many such crystals, are missing.", "The remaining notes are on the crystal's structure and ground state.", "The crystal's relaxation moved far from the starting structure.", "Started from a learned potential's guess instead, DFT relaxes the crystal into another form, with space group P3_2 and 14.24 Å³ per atom, which is 5 meV per atom lower.", "Its opposed Cu moments are equal, as in an antiferromagnet, and it counts as ferrimagnetic only because no symmetry relates their sites.", "Without a U, the gap in r²SCAN of a compound with moments on an open d shell can be several times too narrow."]}, "run_times": {"this_property": ["HSE06 single point with band energies (48 atoms, 12 k-points, bands at 2 k-points, spin-polarised): 2.9 min on 32 vCPUs (Intel Xeon).", "r²SCAN single point with independent-particle optics (48 atoms, 72 k-points, 410 bands, k·p interpolation between the k-points, spin-polarised): 3.9 min on 16 vCPUs (AMD EPYC).", "r²SCAN single point with independent-particle optics (48 atoms, 72 k-points, 1 k-point for the optics, 114 empty bands, spin-polarised): 2.5 min on 16 vCPUs (AMD EPYC).", "Together these used 3.3 vCPU-hours."]}}